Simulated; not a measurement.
{"formula": "Sc2CoCuSn2", "space_group": "P3m1", "property": "electric field gradients and quadrupole couplings", "method": {"name": "r²SCAN", "program": "dft", "known_error": "In our tests on 74 crystals, none a known magnet or with a U, 83 quadrupole couplings lay typically 10% from the measured ones, but small ones can be far off, and in four salts with nearly degenerate d orbitals Fe's Mössbauer splittings were mostly 1.6 to 3 times too large."}, "notes": ["The gradients are for atoms at rest. Vzz is the tensor's principal value of largest size. A coupling is the size of eQVzz/h, for the isotope's tabulated quadrupole moment Q (Stone, IAEA, INDC(NDS)-0833, 2021). A site's number counts its element's sites in the structure's order.", "Spin–orbit coupling is left out, which can move the gradients at and beside Sn. In our tests it moved some heavy elements' by next to nothing, and Bi's in Bi₂Se₃ by over half.", "The gradients are those of the magnetic state, whose order, uneven filling of the orbitals or slight distortion can give a site a gradient or an asymmetry that the structure's symmetry forbids. Where it makes a site's atoms differ, the largest is given. An NQR line leaves out the hyperfine field of that order, which would split it.", "The remaining notes are on the crystal's structure and ground state.", "r²SCAN puts the magnetic metals Cr, Fe and Co too low in energy beside many of their compounds, so one that has been made can seem unstable, most of all where that element is among its competing phases.", "A non-collinear magnetic order, of which none was calculated, may be lower.", "r²SCAN can give a metal moments that are too large, or that the real one lacks, and can choose the wrong order."], "caution": "The crystal's structure or ground state is in some doubt; see the notes after the results.", "values": {"sites": {"Sc1": {"Vzz_1e21_V_per_m2": -0.67, "asymmetry": 0.24, "isotope": "45Sc", "quadrupole_coupling_size_MHz": 3.57, "highest_NQR_line_MHz": 0.761}, "Sc2": {"Vzz_1e21_V_per_m2": -0.75, "asymmetry": 0.16, "isotope": "45Sc", "quadrupole_coupling_size_MHz": 3.99, "highest_NQR_line_MHz": 0.854}, "Co": {"Vzz_1e21_V_per_m2": 6.23, "asymmetry": 0.06, "isotope": "59Co", "quadrupole_coupling_size_MHz": 63.3, "highest_NQR_line_MHz": 13.6}, "Cu": {"Vzz_1e21_V_per_m2": -0.37, "asymmetry": 0.15, "Vzz_axis": "towards a neighbouring Sn", "isotope": "63Cu", "quadrupole_coupling_size_MHz": 1.99, "highest_NQR_line_MHz": 0.999}, "Sn1": {"Vzz_1e21_V_per_m2": 4.26, "asymmetry": 0.07}, "Sn2": {"Vzz_1e21_V_per_m2": 9.63, "asymmetry": 0.05}}}, "structure": {"cell": {"a": 4.39, "c": 6.779}, "sites": [["Sc", "1a", 0, 0, 0], ["Sc", "1a", 0, 0, 0.4893], ["Co", "1b", "1/3", "2/3", 0.1793], ["Cu", "1c", "2/3", "1/3", 0.6629], ["Sn", "1b", "1/3", "2/3", 0.7668], ["Sn", "1c", "2/3", "1/3", 0.2598]], "relaxed_in": "r²SCAN", "starting_structure": "a calculated one, made by putting other elements into a structure from the Materials Project or the Crystallography Open Database and relaxing it with the learned potential PET-OMat"}, "ground_state": {"method": "r²SCAN", "program": "dft", "energy_above_hull_meV_per_atom": 41, "magnetic_order": "antiferromagnetic"}, "notes_on_the_results": {"notes": ["By Löwdin's projections, Cu's d orbitals hold 9.72 electrons, and dxy + dx²−y² − (dxz + dyz)/2 − dz² is −0.05, with z along the axis of Vzz. These counts move charge from anions to cations, so they compare only between sites with like neighbours, and to about 0.03 electron. A positive imbalance makes Vzz more positive, but uneven p orbitals, which aren't counted, often outweigh it.", "At Sc1, Sc2, Co, Sn1 and Sn2, a coarser mesh of k-points may change the gradient by up to a quarter, or by 0.04 × 10²¹ V/m² where it is small.", "The remaining notes are on the crystal's structure and ground state.", "In its magnetic order, a distortion shifts atoms by up to 0.01 Å, which is averaged out in the structure that is given."]}, "run_times": {"this_property": ["r²SCAN single point with electric field gradients, 2 runs (12 atoms, spin-polarised): 85 s (384 k-points) and 2.7 min (960 k-points) on 16 vCPUs (AMD EPYC).", "r²SCAN single point (12 atoms, 384 k-points, spin-polarised): 2.0 min on 16 vCPUs (AMD EPYC).", "Together these used 98 vCPU-minutes."]}}